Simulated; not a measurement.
{"formula": "ScPd4", "space_group": "Imma", "property": "Bader charges", "method": {"name": "r²SCAN, with Bader's analysis of the density", "program": "our DFT code", "known_error": "In our tests on over 100 crystals, our DFT code's and VASP's mean charges of an element differed by 0.01 e in the median, and by about 0.3 e at most, in perchlorates, where our DFT code's match a calculation with all the electrons."}, "notes": ["Sites are numbered by element in the order of the structure's list, and are given only where an element's atoms differ by 0.05 e or more.", "A Bader charge is not an oxidation state: in a salt it's usually smaller, and in an alloy it also counts how the atoms share the space.", "Our own script averages the atoms' charges, and gives any maximum of the density on a bond between two like atoms of a non-metal or metalloid to those atoms.", "Electrons between the atoms, as in an electride, count as an atom's unless the density has a maximum there."], "values": {"mean_charges_e": {"Sc": 1.68, "Pd": -0.42}, "charges_of_unlike_sites_e": {"Pd1": -0.46, "Pd2": -0.45, "Pd3": -0.39}, "mean_basin_volumes_Å3": {"Sc": 10.1, "Pd": 17.2}}, "structure": {"cell": {"a": 4.205, "b": 5.497, "c": 13.678}, "sites": [["Sc", "4e", 0, 0.25, 0.395], ["Pd", "4a", 0, 0, 0], ["Pd", "4e", 0, 0.25, 0.603], ["Pd", "8h", 0, 0.0029, 0.806]], "relaxed_in": "r²SCAN", "starting_structure": "a calculated one from the Alexandria database"}, "ground_state": {"method": "r²SCAN", "program": "our DFT code", "energy_above_hull_meV_per_atom": 66, "magnetic_order": "none"}, "run_times": {"this_property": ["Our DFT code, r²SCAN single point with Bader charges (10 atoms, 576 k-points): 25 s on 4 vCPUs (AMD EPYC)."]}}